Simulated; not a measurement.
{"material": "MoIr on AlN(0001)", "family": "contacts to nitride semiconductors", "design": {"semiconductor": "AlN", "face": "(0001)", "contact": "MoIr"}, "name": "MoIr on AlN(0001)", "semiconductor": "AlN", "semiconductor_face": "(0001)", "contact": "MoIr", "contact_structure": "relaxed from COD 1523679", "contact_space_group": "Pmma", "spin": "none, so any magnetic order is left out", "terminating_element": null, "segregated_element": null, "method": "Periodic cells of alternating semiconductor and contact, each with two interfaces and its own orientation of the contact, which takes the strain. The learned potential PET-MAD chose each cell's endings and arrangement. Our DFT code then relaxed all but the semiconductor's middle in r²SCAN (PAW, 480 eV). A barrier joins r²SCAN's Fermi level to the bulk's HSE06 band edges through the electrostatic potential in that middle, with spin–orbit coupling in the valence edge. It is the named face's, and the interface energy is the mean of that face's and the opposite one's. The interface energy is against the bulk semiconductor and the strained contact, whose strain energy is the learned potential's, at the chemical potentials given, which are in the middle of any range that is left free, and against the pure element for any added atoms. That with no reservoir has each cell at the potentials that favour it least, of those that the two crystals allow. A relaxation has settled once its forces are under 0.12 eV/Å and the next step promises under 0.03 eV, or once they are under 0.35 eV/Å and two steps have gained under 0.03 eV.", "check_against_measurements": {"summary": "This method failed its comparison with measurements on such contacts. Against published electron barriers of 13 contacts on GaN and AlN, it was 1.16 eV off (root mean square), though studies of n-type and p-type layers differ by more than that among themselves. Within one study, the difference between two contacts was 1.00 eV off, which is worse than the 0.42 eV of predicting none. AlGaN₂, BN, most compounds and interface energies are unchecked. That comparison came before the search was made to favour stoichiometric faces, and a rerun of most of its cases was still worse than predicting none. The calculated gaps of GaN and AlN are 3.15 and 5.61 eV, against a measured 3.43 (Liu et al., MRS Proceedings) and 6.02 (Physical Review B 82, 075208, 2010). So these values are this method's, and aren't known to be a real contact's.", "properties": {}}, "notes": ["on this polar face the barrier is rough, as the potential's slope in the semiconductor's middle is followed in a straight line to the face", "every interface is clean and at 0 K; the search lets the outer 3 to 4 Å of each crystal mix, which for a reactive metal can take up most or all of the contact, as that may be only 11 Å thick", "the search is short and can miss the lowest arrangement, and the barriers have no image lowering or band bending", "the k-mesh is shifted to leave out the zone's centre, so states at a band's very edge aren't sampled; a negative barrier means that the Fermi level lies in the band, and its size is rough", "VASP supplied the band edges' small steps from the k-mesh to the true extrema, and the spin–orbit shift", "in choosing the cells, any more or less N than a stoichiometric face has was priced at whichever end of the semiconductor's range of chemical potentials favours it least", "the search could add or remove outer atoms, so the element that meets the contact needn't be the one that usually ends this face"], "electron_barrier_eV": 3.17, "hole_barrier_eV": 2.43, "hse06_band_gap_eV": 5.61, "interface_energy_J_per_m2": 2.48, "interface_energy_with_no_reservoir_J_per_m2": 2.7, "values_are": "means over the cells", "cells_without_a_result": 0, "barrier_standard_error_eV": 0.22, "barrier_standard_error_is": "from these cells' scatter", "chemical_potentials_against_the_elements_eV": {"Al": -1.63, "N": -1.63, "Mo": -0.34, "Ir": -0.34}, "cells": [{"contact_face": "(100)", "contact_strains_percent": [-2.5, -3.3], "area_angstrom2": 25.1, "formula": "Al27Ir13Mo11N27", "electron_barrier_eV": 3.4, "hole_barrier_eV": 2.21, "interface_energy_J_per_m2": 2.36, "rough_electron_barrier_at_the_opposite_face_eV": 2.1, "k_mesh": [6, 6, 1], "largest_force_eV_per_angstrom": 0.022, "relaxation_settled": true, "thickest_mixed_layer_angstrom": 0.0, "contact_atoms": 24, "contact_atoms_over_3.6_angstrom_from_the_semiconductors": 16, "structure_from_the_learned_potential": {"lattice_angstrom": [[0.0, 5.38, 0.0], [-4.659, -2.69, 0.0], [0.156, 1.712, 36.245]], "species": ["Ir", "Mo", "Ir", "Mo", "Mo", "Ir", "Ir", "Mo", "N", "N", "N", "Al", "Al", "Al", "N", "N", "N", "Al", "Al", "Al", "N", "N", "N", "Al", "Al", "Al", "N", "N", "N", "Al", "Al", "Al", "N", "N", "N", "Al", "Al", "Al", "N", "N", "N", "Al", "Al", "Al", "N", "N", "N", "Al", "Al", "Al", "N", "N", "N", "Al", "Al", "Al", "N", "N", "N", "Al", "Al", "Al", "Ir", "Ir", "Ir", "Mo", "Mo", "Mo", "Ir", "Ir", "Ir", "Ir", "Mo", "Mo", "Mo", "Mo", "Ir", "Ir"], "cartesian_positions_angstrom": [[-3.79, 2.232, -14.536], [-1.514, 0.855, -14.542], [-3.848, -0.505, -14.48], [-1.522, 3.614, -14.555], [-3.1, 0.771, -12.418], [-0.696, 4.968, -12.391], [-0.905, 2.282, -12.382], [-3.129, -1.738, -11.89], [-3.105, -0.034, -10.284], [-1.621, 2.696, -10.256], [-4.593, 2.711, -10.267], [-1.504, -0.869, -9.695], [-0.043, 1.82, -9.676], [-3.112, 1.742, -9.615], [-1.544, 4.486, -7.804], [-0.008, 1.797, -7.795], [-3.107, 1.782, -7.762], [-0.004, 0.004, -7.164], [-3.105, -0.013, -7.165], [-1.552, 2.696, -7.165], [-3.106, -0.006, -5.283], [-0.001, 0.001, -5.283], [-1.553, 2.691, -5.283], [-0.001, 1.793, -4.67], [-1.553, 4.482, -4.669], [-3.106, 1.791, -4.674], [0.0, 1.793, -2.781], [-1.553, 4.483, -2.781], [-3.106, 1.793, -2.781], [-3.106, 0.0, -2.193], [0.0, 0.0, -2.193], [-1.553, 2.69, -2.193], [-3.106, 0.0, -0.294], [0.0, 0.0, -0.294], [-1.553, 2.69, -0.294], [0.0, 1.793, 0.294], [-1.553, 4.483, 0.294], [-3.106, 1.793, 0.294], [0.0, 1.793, 2.193], [-1.553, 4.483, 2.193], [-3.106, 1.793, 2.193], [-3.106, 0.0, 2.781], [0.0, 0.0, 2.781], [-1.553, 2.69, 2.781], [-3.106, 0.001, 4.689], [-0.0, 0.0, 4.686], [-1.553, 2.69, 4.676], [-0.005, 1.796, 5.267], [-1.552, 4.478, 5.267], [-3.102, 1.798, 5.269], [-0.01, 1.798, 7.174], [-1.551, 4.473, 7.176], [-3.096, 1.804, 7.179], [-3.106, 0.002, 7.729], [-0.002, 0.002, 7.739], [-1.549, 2.692, 7.782], [-3.113, 0.004, 9.615], [-0.008, 0.002, 9.637], [-1.544, 2.691, 9.765], [-3.135, 1.78, 10.276], [-4.613, -0.916, 10.284], [-1.578, -0.854, 10.304], [-3.668, -1.433, 12.706], [-1.36, -0.098, 12.763], [-3.674, 1.245, 12.729], [-1.383, 2.6, 12.741], [-2.917, -0.103, 14.917], [-2.932, 2.579, 14.955], [-0.591, 1.254, 14.938], [-0.607, 3.938, 14.942], [-3.663, -1.448, 17.196], [-3.669, 1.243, 17.189], [-1.344, 2.589, 17.2], [-1.347, -0.094, 17.221], [-2.938, -0.1, 19.427], [-2.952, 2.586, 19.459], [-0.616, 1.246, 19.442], [-0.617, 3.935, 19.453]]}, "structure_relaxed_in_r2scan": {"lattice_angstrom": [[0.0, 5.38, 0.0], [-4.659, -2.69, 0.0], [0.112, 1.756, 36.285]], "species": ["Ir", "Mo", "Ir", "Mo", "Mo", "Ir", "Ir", "Mo", "N", "N", "N", "Al", "Al", "Al", "N", "N", "N", "Al", "Al", "Al", "N", "N", "N", "Al", "Al", "Al", "N", "N", "N", "Al", "Al", "Al", "N", "N", "N", "Al", "Al", "Al", "N", "N", "N", "Al", "Al", "Al", "N", "N", "N", "Al", "Al", "Al", "N", "N", "N", "Al", "Al", "Al", "N", "N", "N", "Al", "Al", "Al", "Ir", "Ir", "Ir", "Mo", "Mo", "Mo", "Ir", "Ir", "Ir", "Ir", "Mo", "Mo", "Mo", "Mo", "Ir", "Ir"], "cartesian_positions_angstrom": [[-3.816, 2.204, -14.547], [-1.533, 0.857, -14.556], [-3.846, -0.51, -14.494], [-1.541, 3.584, -14.55], [-3.121, 0.765, -12.438], [-0.716, 4.963, -12.401], [-0.898, 2.274, -12.388], [-3.144, -1.771, -11.898], [-3.108, -0.032, -10.259], [-1.618, 2.704, -10.248], [-4.6, 2.715, -10.224], [-1.511, -0.867, -9.688], [-0.049, 1.826, -9.674], [-3.109, 1.744, -9.623], [-1.548, 4.486, -7.779], [-0.008, 1.801, -7.772], [-3.104, 1.785, -7.745], [-0.003, 0.005, -7.173], [-3.105, -0.009, -7.168], [-1.552, 2.696, -7.167], [-3.106, -0.003, -5.273], [-0.001, 0.002, -5.276], [-1.553, 2.693, -5.273], [-0.001, 1.794, -4.676], [-1.552, 4.484, -4.675], [-3.106, 1.793, -4.68], [0.0, 1.793, -2.781], [-1.553, 4.483, -2.781], [-3.106, 1.793, -2.781], [-3.106, 0.0, -2.193], [0.0, 0.0, -2.193], [-1.553, 2.69, -2.193], [-3.106, 0.0, -0.294], [0.0, 0.0, -0.294], [-1.553, 2.69, -0.294], [0.0, 1.793, 0.294], [-1.553, 4.483, 0.294], [-3.106, 1.793, 0.294], [0.0, 1.793, 2.193], [-1.553, 4.483, 2.193], [-3.106, 1.793, 2.193], [-3.106, 0.0, 2.781], [0.0, 0.0, 2.781], [-1.553, 2.69, 2.781], [-3.1, -0.002, 4.681], [0.006, -0.002, 4.68], [-1.548, 2.688, 4.67], [0.0, 1.793, 5.274], [-1.546, 4.475, 5.274], [-3.094, 1.794, 5.274], [-0.001, 1.794, 7.169], [-1.543, 4.467, 7.17], [-3.085, 1.798, 7.17], [-3.097, -0.003, 7.746], [0.01, -0.005, 7.752], [-1.54, 2.687, 7.804], [-3.1, -0.001, 9.618], [0.01, -0.006, 9.63], [-1.536, 2.688, 9.76], [-3.126, 1.77, 10.291], [-4.605, -0.923, 10.289], [-1.556, -0.851, 10.308], [-3.749, -1.42, 12.734], [-1.434, -0.077, 12.766], [-3.745, 1.296, 12.761], [-1.462, 2.625, 12.812], [-3.005, -0.075, 14.883], [-3.015, 2.598, 15.022], [-0.679, 1.269, 14.982], [-0.691, 3.978, 14.984], [-3.744, -1.419, 17.194], [-3.744, 1.258, 17.19], [-1.416, 2.616, 17.223], [-1.417, -0.069, 17.298], [-3.01, -0.075, 19.443], [-3.01, 2.613, 19.493], [-0.678, 1.268, 19.5], [-0.676, 3.967, 19.504]]}}, {"contact_face": "(001)", "contact_strains_percent": [5.1, -2.5], "area_angstrom2": 25.1, "formula": "Al27Ir13Mo11N27", "electron_barrier_eV": 2.95, "hole_barrier_eV": 2.66, "interface_energy_J_per_m2": 2.59, "rough_electron_barrier_at_the_opposite_face_eV": 2.95, "k_mesh": [6, 6, 1], "largest_force_eV_per_angstrom": 0.087, "relaxation_settled": true, "thickest_mixed_layer_angstrom": 0.0, "contact_atoms": 24, "contact_atoms_over_3.6_angstrom_from_the_semiconductors": 16, "structure_from_the_learned_potential": {"lattice_angstrom": [[0.0, 5.38, 0.0], [-4.659, -2.69, 0.0], [-0.395, 0.704, 37.114]], "species": ["Mo", "Mo", "Ir", "Ir", "Ir", "Ir", "Mo", "Mo", "N", "N", "N", "Al", "Al", "Al", "N", "N", "N", "Al", "Al", "Al", "N", "N", "N", "Al", "Al", "Al", "N", "N", "N", "Al", "Al", "Al", "N", "N", "N", "Al", "Al", "Al", "N", "N", "N", "Al", "Al", "Al", "N", "N", "N", "Al", "Al", "Al", "N", "N", "N", "Al", "Al", "Al", "N", "N", "N", "Al", "Al", "Al", "Mo", "Ir", "Ir", "Ir", "Ir", "Ir", "Mo", "Mo", "Mo", "Mo", "Ir", "Ir", "Ir", "Ir", "Mo", "Mo"], "cartesian_positions_angstrom": [[-3.736, 0.523, -15.191], [-1.404, 1.861, -15.186], [-1.418, 4.542, -14.513], [-3.712, 3.219, -14.453], [-0.226, 2.543, -12.87], [-2.554, 1.196, -12.869], [-0.247, -0.145, -12.227], [-2.484, -1.447, -12.053], [-1.601, 2.781, -10.264], [-3.048, -0.093, -10.263], [-0.007, -0.009, -10.215], [-0.025, 1.839, -9.734], [-3.075, 1.743, -9.734], [-1.535, -0.89, -9.525], [-0.011, 1.799, -7.815], [-3.105, 1.779, -7.816], [-1.546, -0.893, -7.689], [-4.637, -2.679, -7.171], [-3.124, 0.004, -7.167], [-1.558, 2.67, -7.167], [-3.114, 0.002, -5.276], [0.01, 0.004, -5.278], [-1.554, 2.68, -5.276], [-0.001, 1.792, -4.67], [-1.552, 4.482, -4.688], [-3.106, 1.791, -4.67], [0.0, 1.793, -2.781], [-1.553, 4.483, -2.781], [-3.106, 1.793, -2.781], [-3.106, 0.0, -2.193], [0.0, 0.0, -2.193], [-1.553, 2.69, -2.193], [-3.106, 0.0, -0.294], [0.0, 0.0, -0.294], [-1.553, 2.69, -0.294], [0.0, 1.793, 0.294], [-1.553, 4.483, 0.294], [-3.106, 1.793, 0.294], [0.0, 1.793, 2.193], [-1.553, 4.483, 2.193], [-3.106, 1.793, 2.193], [-3.106, 0.0, 2.781], [0.0, 0.0, 2.781], [-1.553, 2.69, 2.781], [-3.105, 0.002, 4.692], [0.002, 0.0, 4.693], [-1.556, 2.689, 4.677], [-0.007, 1.799, 5.261], [-1.552, 4.475, 5.261], [-3.1, 1.797, 5.275], [-1.548, 4.464, 7.167], [-0.015, 1.809, 7.167], [-3.096, 1.8, 7.2], [-0.013, 0.017, 7.722], [-3.098, -0.018, 7.723], [-1.548, 2.695, 7.788], [-3.072, -0.039, 9.607], [-0.018, 0.05, 9.606], [-1.561, 2.686, 9.815], [-3.191, 1.746, 10.152], [-4.575, -0.888, 10.352], [-1.504, -0.826, 10.352], [-1.757, 2.573, 12.392], [-4.12, 1.222, 12.416], [-4.083, -1.476, 12.988], [-1.777, -0.095, 12.988], [-2.944, 1.895, 14.678], [-0.635, 3.229, 14.699], [-0.617, 0.543, 15.405], [-2.95, -0.796, 15.408], [-1.783, 2.56, 17.085], [-4.113, 1.22, 17.11], [-4.113, -1.47, 17.819], [-1.784, -0.125, 17.825], [-0.617, 3.235, 19.491], [-2.948, 1.894, 19.493], [-0.613, 0.548, 20.229], [-2.942, -0.806, 20.211]]}, "structure_relaxed_in_r2scan": {"lattice_angstrom": [[0.0, 5.38, 0.0], [-4.659, -2.69, 0.0], [-0.388, 0.694, 37.072]], "species": ["Mo", "Mo", "Ir", "Ir", "Ir", "Ir", "Mo", "Mo", "N", "N", "N", "Al", "Al", "Al", "N", "N", "N", "Al", "Al", "Al", "N", "N", "N", "Al", "Al", "Al", "N", "N", "N", "Al", "Al", "Al", "N", "N", "N", "Al", "Al", "Al", "N", "N", "N", "Al", "Al", "Al", "N", "N", "N", "Al", "Al", "Al", "N", "N", "N", "Al", "Al", "Al", "N", "N", "N", "Al", "Al", "Al", "Mo", "Ir", "Ir", "Ir", "Ir", "Ir", "Mo", "Mo", "Mo", "Mo", "Ir", "Ir", "Ir", "Ir", "Mo", "Mo"], "cartesian_positions_angstrom": [[-3.739, 0.516, -15.204], [-1.404, 1.853, -15.189], [-1.416, 4.538, -14.493], [-3.731, 3.211, -14.474], [-0.247, 2.538, -12.876], [-2.568, 1.177, -12.875], [-0.234, -0.155, -12.216], [-2.513, -1.466, -12.067], [-1.59, 2.779, -10.233], [-3.048, -0.077, -10.234], [-0.009, -0.007, -10.212], [-0.018, 1.844, -9.728], [-3.069, 1.751, -9.726], [-1.54, -0.888, -9.533], [-0.008, 1.798, -7.795], [-3.106, 1.784, -7.794], [-1.542, -0.89, -7.681], [-4.638, -2.677, -7.169], [-3.12, 0.005, -7.171], [-1.556, 2.675, -7.171], [-3.113, 0.001, -5.27], [0.013, 0.007, -5.269], [-1.555, 2.684, -5.27], [-0.001, 1.795, -4.676], [-1.55, 4.485, -4.692], [-3.104, 1.792, -4.676], [0.0, 1.793, -2.781], [-1.553, 4.483, -2.781], [-3.106, 1.793, -2.781], [-3.106, 0.0, -2.193], [0.0, 0.0, -2.193], [-1.553, 2.69, -2.193], [-3.106, 0.0, -0.294], [0.0, 0.0, -0.294], [-1.553, 2.69, -0.294], [0.0, 1.793, 0.294], [-1.553, 4.483, 0.294], [-3.106, 1.793, 0.294], [0.0, 1.793, 2.193], [-1.553, 4.483, 2.193], [-3.106, 1.793, 2.193], [-3.106, 0.0, 2.781], [0.0, 0.0, 2.781], [-1.553, 2.69, 2.781], [-3.106, 0.002, 4.687], [0.001, -0.001, 4.687], [-1.557, 2.687, 4.67], [-0.009, 1.799, 5.265], [-1.552, 4.472, 5.265], [-3.1, 1.797, 5.279], [-1.549, 4.458, 7.16], [-0.019, 1.809, 7.16], [-3.096, 1.799, 7.19], [-0.015, 0.016, 7.732], [-3.099, -0.02, 7.732], [-1.551, 2.69, 7.814], [-3.069, -0.044, 9.596], [-0.02, 0.054, 9.596], [-1.568, 2.68, 9.822], [-3.209, 1.734, 10.179], [-4.57, -0.89, 10.349], [-1.502, -0.824, 10.351], [-1.77, 2.563, 12.45], [-4.11, 1.213, 12.432], [-4.11, -1.483, 12.966], [-1.786, -0.13, 12.973], [-2.955, 1.879, 14.689], [-0.617, 3.225, 14.707], [-0.639, 0.556, 15.41], [-2.938, -0.838, 15.412], [-1.79, 2.554, 17.071], [-4.12, 1.212, 17.106], [-4.119, -1.48, 17.791], [-1.789, -0.137, 17.792], [-0.624, 3.225, 19.475], [-2.954, 1.882, 19.477], [-0.626, 0.54, 20.186], [-2.95, -0.808, 20.19]]}}], "notes_on_the_results": {"notes": ["the search could add or remove atoms at the chemical potentials given, as if from a reservoir, and the interface energy includes what that gained; had the two crystals been their only source, with pure elements left over, the same cells would give 2.70 J/m², or less if those elements reacted in turn"]}, "run_times": ["structure search with the learned potential PET-MAD, 4 runs (78 to 156 atoms): 359 to 907 s each on 16 vCPUs (AMD EPYC, Intel Xeon).", "r²SCAN relaxation in our DFT code, 2 runs (78 atoms): 138 to 139 s each on 16 vCPUs (AMD EPYC, Intel Xeon).", "r²SCAN single point in our DFT code (78 atoms): 136 s on 16 vCPUs (AMD EPYC).", "r²SCAN single point in our DFT code (78 atoms): 79 s on 16 vCPUs (AMD EPYC)."]}